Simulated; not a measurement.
{"material": "Si₀.₆₅₆₂₅Ge₀.₃₄₃₇₅/Si₀.₄₆₈₇₅Ge₀.₅₃₁₂₅ on Si(001)", "family": "junctions of silicon, germanium and tin", "design": {"substrate": "Si", "face": "001", "first": "Si0.65625Ge0.34375", "second": "Si0.46875Ge0.53125"}, "junction": "Si₀.₆₅₆₂₅Ge₀.₃₄₃₇₅/Si₀.₄₆₈₇₅Ge₀.₅₃₁₂₅ on Si(001)", "substrate": "Si", "face": "001", "method": "VASP. Each layer is strained to the substrate's lattice and relaxed in r²SCAN+rVV10. Its band edges are HSE06's, plus the shift that spin–orbit coupling gives the valence edge in r²SCAN. A superlattice of the two, relaxed in r²SCAN, lines them up. An alloy's conduction edge is the centre of its lowest unfolded valley. Its valence edge comes from the centre of its cell's three top levels, split again by the standard three-band formula, with its parents' calculated splitting under this strain and the cell's own strength of spin–orbit coupling.", "check_against_measurements": {"summary": "Against 19 measured junctions on (001), the barrier for holes missed by 0.10 eV on average, which passed narrowly. Most were measured by only one laboratory each, 17 have pure silicon as one side, and only three differ in tin, by up to 10%. The four barriers for electrons all join silicon to alloys with at most 35% germanium, so those in germanium-rich or tin alloys are unchecked, as are junctions of germanium with its tin alloys, the (110) face and the gaps.", "properties": {"barrier for holes": {"bar": "met", "least_change_taken_as_resolved": "0.2 eV"}, "barrier for electrons": {"bar": "missed, with only four measured junctions against the six needed, though those were 0.05 eV off on average", "least_change_taken_as_resolved": "0.2 eV"}}}, "limits": "The atoms are at rest and the interfaces abrupt. Each layer is taken as coherent and uniform, whether or not it could be grown so. This method's gaps are mostly too small, by up to about 0.3 eV in cubic III–V compounds, 0.5 in cubic II–VI ones and 0.9 in ZnO, so it can close a narrow gap that is really open. Against the centre of the top levels in cells of 256 atoms, in r²SCAN without spin–orbit coupling, an alloy's valence edge was mostly within 0.04 eV, but up to 0.12 too low in alloys of very unlike anions, whose highest, partly localised level lay up to 0.18 above it. The small cell also mixes the valleys, so the conduction edge can lie 0.3 eV above the cell's lowest level, and is then uncertain by about 0.1.", "definition": "A barrier is the step in energy that a carrier meets in passing from the first layer into the second, as the mean of the superlattice's two interfaces. For electrons it is the second layer's conduction edge less the first's, and for holes the first layer's valence edge less the second's.", "barriers_eV": {"HSE06": {"electrons": 0.074, "holes": -0.177}, "HSE06 with spin–orbit coupling": {"electrons": 0.074, "holes": -0.192}}, "alignment_as_calculated": "of type II, with electrons in the first layer and holes in the second, whose edges lie 0.68 eV apart, though its smaller barrier is near enough to zero for the method's error to change the type", "first_layer": {"material": "Si0.65625Ge0.34375", "cell": "one special quasirandom structure of 32 atoms", "unstrained_a_by_Vegards_law_A": 5.507, "mean_strain_in_plane_percent": -1.36, "strain_along_growth_axis_percent": 0.82, "mean_tensile_stress_in_plane_GPa": -2.2, "mean_bond_lengths_A": {"Ge–Ge": 2.421, "Si–Ge": 2.379, "Si–Si": 2.346}, "band_gap_eV": {"HSE06": 0.922, "HSE06 with spin–orbit coupling": 0.875}, "HSE06_valleys_above_conduction_edge_eV": {"Δ": [0.0, 0.0, 0.18], "X": [0.13, 0.13, 0.27], "L": [0.77, 0.76, 0.75, 0.77], "Γ": [2.11]}, "splitting_of_top_two_valence_bands_from_its_parents_under_this_strain_eV": 0.068, "small_cells_own_highest_level_above_the_valence_edge_eV": -0.002, "structure_before_relaxing": {"cell_A": [[7.682, 0.0, 0.0], [0.0, 7.682, 0.0], [0.0, 0.0, 11.157]], "symbols": ["Si", "Si", "Si", "Ge", "Si", "Si", "Si", "Si", "Ge", "Ge", "Ge", "Si", "Ge", "Si", "Si", "Si", "Si", "Ge", "Ge", "Si", "Si", "Si", "Si", "Ge", "Ge", "Si", "Ge", "Si", "Si", "Si", "Ge", "Si"], "positions_A": [[0.0, 0.0, 0.697], [1.92, 0.0, 2.092], [1.92, 1.92, 3.487], [0.0, 1.92, 4.881], [0.0, 0.0, 6.276], [1.92, 0.0, 7.67], [1.92, 1.92, 9.065], [0.0, 1.92, 10.46], [0.0, 3.841, 0.697], [1.92, 3.841, 2.092], [1.92, 5.762, 3.487], [0.0, 5.762, 4.881], [0.0, 3.841, 6.276], [1.92, 3.841, 7.67], [1.92, 5.762, 9.065], [0.0, 5.762, 10.46], [3.841, 0.0, 0.697], [5.762, 0.0, 2.092], [5.762, 1.92, 3.487], [3.841, 1.92, 4.881], [3.841, 0.0, 6.276], [5.762, 0.0, 7.67], [5.762, 1.92, 9.065], [3.841, 1.92, 10.46], [3.841, 3.841, 0.697], [5.762, 3.841, 2.092], [5.762, 5.762, 3.487], [3.841, 5.762, 4.881], [3.841, 3.841, 6.276], [5.762, 3.841, 7.67], [5.762, 5.762, 9.065], [3.841, 5.762, 10.46]]}, "structure_after_relaxing": {"cell_A": [[7.682, 0.0, 0.0], [0.0, 7.682, 0.0], [0.0, 0.0, 11.105]], "symbols": ["Si", "Si", "Si", "Ge", "Si", "Si", "Si", "Si", "Ge", "Ge", "Ge", "Si", "Ge", "Si", "Si", "Si", "Si", "Ge", "Ge", "Si", "Si", "Si", "Si", "Ge", "Ge", "Si", "Ge", "Si", "Si", "Si", "Ge", "Si"], "positions_A": [[0.033, 0.007, 0.662], [1.925, 0.021, 2.061], [1.949, 1.885, 3.474], [0.029, 1.89, 4.866], [0.002, -0.021, 6.277], [1.921, -0.007, 7.635], [1.9, 1.914, 8.992], [0.001, 1.896, 10.369], [-0.017, 3.835, 0.662], [1.92, 3.821, 2.112], [1.921, 5.802, 3.504], [0.0, 5.789, 4.894], [0.01, 3.862, 6.278], [1.944, 3.847, 7.666], [1.927, 5.768, 9.018], [0.028, 5.786, 10.396], [3.809, -0.02, 0.678], [5.759, -0.009, 2.031], [5.731, 1.934, 3.473], [3.812, 1.915, 4.888], [3.837, 0.006, 6.261], [5.761, 0.019, 7.609], [5.782, 1.905, 8.991], [3.841, 1.891, 10.373], [3.859, 3.864, 0.68], [5.763, 3.849, 2.083], [5.761, 5.748, 3.503], [3.841, 5.765, 4.915], [3.829, 3.833, 6.262], [5.737, 3.82, 7.64], [5.755, 5.775, 9.019], [3.813, 5.79, 10.401]]}}, "second_layer": {"material": "Si0.46875Ge0.53125", "cell": "one special quasirandom structure of 32 atoms", "unstrained_a_by_Vegards_law_A": 5.548, "mean_strain_in_plane_percent": -2.09, "strain_along_growth_axis_percent": 1.32, "mean_tensile_stress_in_plane_GPa": -3.4, "mean_bond_lengths_A": {"Ge–Ge": 2.419, "Si–Ge": 2.376, "Si–Si": 2.34}, "band_gap_eV": {"HSE06": 0.82, "HSE06 with spin–orbit coupling": 0.758}, "HSE06_valleys_above_conduction_edge_eV": {"Δ": [0.0, 0.0, 0.29], "X": [0.14, 0.14, 0.39], "L": [0.57, 0.58, 0.58, 0.6], "Γ": [1.77]}, "splitting_of_top_two_valence_bands_from_its_parents_under_this_strain_eV": 0.096, "small_cells_own_highest_level_above_the_valence_edge_eV": 0.003, "structure_before_relaxing": {"cell_A": [[7.682, 0.0, 0.0], [0.0, 7.682, 0.0], [0.0, 0.0, 11.319]], "symbols": ["Ge", "Ge", "Ge", "Ge", "Si", "Si", "Si", "Ge", "Ge", "Si", "Ge", "Ge", "Si", "Ge", "Ge", "Ge", "Ge", "Si", "Si", "Si", "Si", "Ge", "Si", "Si", "Ge", "Ge", "Ge", "Si", "Si", "Si", "Ge", "Si"], "positions_A": [[0.0, 0.0, 0.707], [1.92, 0.0, 2.122], [1.92, 1.92, 3.537], [0.0, 1.92, 4.952], [0.0, 0.0, 6.367], [1.92, 0.0, 7.782], [1.92, 1.92, 9.196], [0.0, 1.92, 10.611], [0.0, 3.841, 0.707], [1.92, 3.841, 2.122], [1.92, 5.762, 3.537], [0.0, 5.762, 4.952], [0.0, 3.841, 6.367], [1.92, 3.841, 7.782], [1.92, 5.762, 9.196], [0.0, 5.762, 10.611], [3.841, 0.0, 0.707], [5.762, 0.0, 2.122], [5.762, 1.92, 3.537], [3.841, 1.92, 4.952], [3.841, 0.0, 6.367], [5.762, 0.0, 7.782], [5.762, 1.92, 9.196], [3.841, 1.92, 10.611], [3.841, 3.841, 0.707], [5.762, 3.841, 2.122], [5.762, 5.762, 3.537], [3.841, 5.762, 4.952], [3.841, 3.841, 6.367], [5.762, 3.841, 7.782], [5.762, 5.762, 9.196], [3.841, 5.762, 10.611]]}, "structure_after_relaxing": {"cell_A": [[7.682, 0.0, 0.0], [0.0, 7.682, 0.0], [0.0, 0.0, 11.242]], "symbols": ["Ge", "Ge", "Ge", "Ge", "Si", "Si", "Si", "Ge", "Ge", "Si", "Ge", "Ge", "Si", "Ge", "Ge", "Ge", "Ge", "Si", "Si", "Si", "Si", "Ge", "Si", "Si", "Ge", "Ge", "Ge", "Si", "Si", "Si", "Ge", "Si"], "positions_A": [[-0.036, 0.014, 0.726], [1.936, 0.003, 2.112], [1.951, 1.95, 3.534], [-0.027, 1.919, 4.937], [0.025, 0.012, 6.356], [1.937, 0.03, 7.703], [1.95, 1.893, 9.112], [-0.0, 1.921, 10.484], [0.026, 3.828, 0.727], [1.938, 3.836, 2.113], [1.951, 5.73, 3.536], [0.0, 5.761, 4.974], [-0.031, 3.828, 6.355], [1.935, 3.811, 7.702], [1.951, 5.792, 9.112], [-0.004, 5.762, 10.536], [3.876, 0.012, 0.667], [5.743, 0.03, 2.135], [5.731, 1.892, 3.535], [3.865, 1.919, 4.938], [3.818, 0.01, 6.303], [5.748, 0.026, 7.708], [5.732, 1.948, 9.112], [3.841, 1.921, 10.487], [3.815, 3.83, 0.667], [5.744, 3.812, 2.135], [5.732, 5.793, 3.536], [3.842, 5.761, 4.97], [3.872, 3.83, 6.303], [5.746, 3.815, 7.708], [5.731, 5.731, 9.112], [3.845, 5.762, 10.534]]}}, "superlattice_before_relaxing": {"cell_A": [[7.682, 0.0, 0.0], [0.0, 7.682, 0.0], [0.0, 0.0, 33.52]], "symbols": ["Si", "Si", "Si", "Ge", "Si", "Si", "Si", "Si", "Ge", "Ge", "Ge", "Si", "Ge", "Si", "Si", "Si", "Si", "Ge", "Ge", "Si", "Si", "Si", "Si", "Ge", "Ge", "Si", "Ge", "Si", "Si", "Si", "Ge", "Si", "Si", "Si", "Si", "Ge", "Ge", "Ge", "Ge", "Si", "Si", "Ge", "Ge", "Si", "Ge", "Si", "Ge", "Si", "Ge", "Ge", "Ge", "Ge", "Si", "Si", "Si", "Ge", "Ge", "Si", "Ge", "Ge", "Si", "Ge", "Ge", "Ge", "Ge", "Si", "Si", "Si", "Si", "Ge", "Si", "Si", "Ge", "Ge", "Ge", "Si", "Si", "Si", "Ge", "Si", "Ge", "Ge", "Ge", "Ge", "Ge", "Si", "Ge", "Ge", "Ge", "Si", "Si", "Si", "Ge", "Ge", "Ge", "Si"], "positions_A": [[0.033, 0.007, 0.662], [1.925, 0.021, 2.061], [1.949, 1.885, 3.474], [0.029, 1.89, 4.866], [0.002, 7.661, 6.277], [1.921, 7.675, 7.635], [1.9, 1.914, 8.992], [0.001, 1.896, 10.369], [7.665, 3.835, 0.662], [1.92, 3.821, 2.112], [1.921, 5.802, 3.504], [0.0, 5.789, 4.894], [0.01, 3.862, 6.278], [1.944, 3.847, 7.666], [1.927, 5.768, 9.018], [0.028, 5.786, 10.396], [3.809, 7.662, 0.678], [5.759, 7.673, 2.031], [5.731, 1.934, 3.473], [3.812, 1.915, 4.888], [3.837, 0.006, 6.261], [5.761, 0.019, 7.609], [5.782, 1.905, 8.991], [3.841, 1.891, 10.373], [3.859, 3.864, 0.68], [5.763, 3.849, 2.083], [5.761, 5.748, 3.503], [3.841, 5.765, 4.915], [3.829, 3.833, 6.262], [5.737, 3.82, 7.64], [5.755, 5.775, 9.019], [3.813, 5.79, 10.401], [0.033, 0.007, 11.766], [1.925, 0.021, 13.166], [1.949, 1.885, 14.579], [0.029, 1.89, 15.971], [7.665, 3.835, 11.767], [1.92, 3.821, 13.217], [1.921, 5.802, 14.609], [0.0, 5.789, 15.999], [3.809, 7.662, 11.783], [5.759, 7.673, 13.136], [5.731, 1.934, 14.577], [3.812, 1.915, 15.992], [3.859, 3.864, 11.784], [5.763, 3.849, 13.188], [5.761, 5.748, 14.608], [3.841, 5.765, 16.019], [7.646, 0.014, 17.383], [1.936, 0.003, 18.769], [1.951, 1.95, 20.191], [7.655, 1.919, 21.595], [0.025, 0.012, 23.013], [1.937, 0.03, 24.36], [1.95, 1.893, 25.769], [7.682, 1.921, 27.141], [0.026, 3.828, 17.384], [1.938, 3.836, 18.77], [1.951, 5.73, 20.193], [0.0, 5.761, 21.631], [7.651, 3.828, 23.012], [1.935, 3.811, 24.359], [1.951, 5.792, 25.769], [7.678, 5.762, 27.193], [3.876, 0.012, 17.324], [5.743, 0.03, 18.792], [5.731, 1.892, 20.192], [3.865, 1.919, 21.595], [3.818, 0.01, 22.96], [5.748, 0.026, 24.365], [5.732, 1.948, 25.769], [3.841, 1.921, 27.144], [3.815, 3.83, 17.324], [5.744, 3.812, 18.792], [5.732, 5.793, 20.193], [3.842, 5.761, 21.627], [3.872, 3.83, 22.96], [5.746, 3.815, 24.365], [5.731, 5.731, 25.769], [3.845, 5.762, 27.191], [7.646, 0.014, 28.625], [1.936, 0.003, 30.011], [1.951, 1.95, 31.433], [7.655, 1.919, 32.836], [0.026, 3.828, 28.626], [1.938, 3.836, 30.012], [1.951, 5.73, 31.435], [0.0, 5.761, 32.873], [3.876, 0.012, 28.566], [5.743, 0.03, 30.034], [5.731, 1.892, 31.434], [3.865, 1.919, 32.837], [3.815, 3.83, 28.566], [5.744, 3.812, 30.034], [5.732, 5.793, 31.435], [3.842, 5.761, 32.869]]}, "superlattice_after_relaxing": {"cell_A": [[7.682, 0.0, 0.0], [0.0, 7.682, 0.0], [0.0, 0.0, 33.52]], "symbols": ["Si", "Si", "Si", "Ge", "Si", "Si", "Si", "Si", "Ge", "Ge", "Ge", "Si", "Ge", "Si", "Si", "Si", "Si", "Ge", "Ge", "Si", "Si", "Si", "Si", "Ge", "Ge", "Si", "Ge", "Si", "Si", "Si", "Ge", "Si", "Si", "Si", "Si", "Ge", "Ge", "Ge", "Ge", "Si", "Si", "Ge", "Ge", "Si", "Ge", "Si", "Ge", "Si", "Ge", "Ge", "Ge", "Ge", "Si", "Si", "Si", "Ge", "Ge", "Si", "Ge", "Ge", "Si", "Ge", "Ge", "Ge", "Ge", "Si", "Si", "Si", "Si", "Ge", "Si", "Si", "Ge", "Ge", "Ge", "Si", "Si", "Si", "Ge", "Si", "Ge", "Ge", "Ge", "Ge", "Ge", "Si", "Ge", "Ge", "Ge", "Si", "Si", "Si", "Ge", "Ge", "Ge", "Si"], "positions_A": [[0.033, 0.009, 0.728], [1.942, 0.025, 2.082], [1.959, 1.887, 3.494], [0.031, 1.889, 4.877], [0.005, 7.66, 6.283], [1.919, 7.675, 7.64], [1.9, 1.913, 8.99], [0.002, 1.897, 10.359], [7.65, 3.834, 0.732], [1.936, 3.818, 2.125], [1.933, 5.801, 3.516], [0.003, 5.79, 4.898], [0.011, 3.864, 6.283], [1.943, 3.848, 7.671], [1.926, 5.769, 9.017], [0.029, 5.786, 10.386], [3.812, 7.683, 0.669], [5.745, 7.677, 2.058], [5.723, 1.931, 3.504], [3.811, 1.914, 4.915], [3.835, 0.006, 6.279], [5.762, 0.019, 7.614], [5.783, 1.907, 8.989], [3.839, 1.889, 10.369], [3.875, 3.842, 0.68], [5.747, 3.847, 2.125], [5.749, 5.753, 3.528], [3.838, 5.766, 4.94], [3.829, 3.834, 6.279], [5.739, 3.822, 7.644], [5.755, 5.776, 9.018], [3.811, 5.792, 10.395], [0.031, 0.007, 11.748], [1.915, 0.02, 13.149], [1.941, 1.88, 14.563], [0.022, 1.912, 15.957], [7.67, 3.835, 11.75], [1.917, 3.822, 13.208], [1.91, 5.807, 14.597], [-0.008, 5.768, 15.997], [3.81, 7.661, 11.779], [5.767, 7.673, 13.124], [5.738, 1.943, 14.549], [3.819, 1.913, 15.943], [3.854, 3.865, 11.773], [5.766, 3.85, 13.157], [5.772, 5.739, 14.582], [3.847, 5.768, 15.968], [7.645, -0.018, 17.407], [1.933, -0.008, 18.795], [1.947, 1.951, 20.198], [7.656, 1.92, 21.604], [0.024, 0.012, 23.018], [1.936, 0.031, 24.36], [1.95, 1.895, 25.764], [7.681, 1.923, 27.131], [0.028, 3.858, 17.392], [1.934, 3.846, 18.788], [1.953, 5.727, 20.22], [-0.002, 5.76, 21.645], [7.651, 3.826, 23.018], [1.935, 3.81, 24.358], [1.951, 5.79, 25.764], [7.677, 5.759, 27.186], [3.873, 0.006, 17.358], [5.744, 0.025, 18.814], [5.735, 1.895, 20.201], [3.864, 1.92, 21.597], [3.818, 0.012, 22.964], [5.748, 0.026, 24.366], [5.733, 1.948, 25.763], [3.842, 1.924, 27.132], [3.811, 3.835, 17.344], [5.746, 3.815, 18.803], [5.729, 5.789, 20.211], [3.844, 5.759, 21.643], [3.872, 3.826, 22.965], [5.746, 3.812, 24.364], [5.731, 5.728, 25.763], [3.845, 5.759, 27.181], [7.645, 0.017, 28.608], [1.938, 0.008, 29.984], [1.956, 1.943, 31.42], [7.657, 1.892, 32.812], [0.025, 3.825, 28.619], [1.939, 3.832, 30.001], [1.952, 5.738, 31.402], [0.008, 5.79, 32.837], [3.877, 0.013, 28.545], [5.741, 0.032, 30.01], [5.729, 1.885, 31.42], [3.867, 1.898, 32.822], [3.817, 3.829, 28.558], [5.744, 3.811, 30.029], [5.732, 5.803, 31.414], [3.836, 5.786, 32.83]]}, "run_times": ["r²SCAN+rVV10 relaxation of a strained layer in VASP, 2 runs (32 atoms): 1,036 to 1,401 s each on 16 vCPUs (AMD EPYC).", "r²SCAN and HSE06 levels of a strained layer in VASP, 2 runs (32 atoms): 1,057 to 1,440 s each on 16 vCPUs (AMD EPYC, Intel Xeon).", "r²SCAN levels of a strained layer, without and with spin–orbit coupling, in VASP, 2 runs (32 atoms): 614 to 632 s each on 16 vCPUs (AMD EPYC, Intel Xeon).", "r²SCAN relaxation of the superlattice in VASP (96 atoms): 1,039 s on 60 vCPUs (AMD EPYC)."]}